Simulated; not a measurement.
{"film": "amorphous In–Ga–Zn oxide (In:Ga:Zn = 5:1:6)", "defect": "an oxygen vacancy", "method": "Plane-wave PAW DFT in VASP 6.6.1, with the potentials In_d, Ga_d_GW, Zn, O and H, at 450 eV, in a periodic amorphous cell of about 72 metal atoms, made self-consistent at the one k-point (¼, ¼, ¼). Each run begins with a rough one in PBEsol, which in a charged cell gives a BRMIX warning, as it starts from neutral atoms. Every run is a single point at a structure that r²SCAN relaxed in our DFT code, in a cell that a learned potential had quenched. A defect's structure is a minimum from a search about one site. It needn't be the lowest there, nor its charge the stable one. The cell has one defect for about 100 O, and a uniform background cancels any charge. Its O are matched to the perfect film's by the least movement, which also names any vacant site, and a distance from the defect is from the nearest of that site and its H. The O K edge is the absorption of X-rays by one O's 1s electron, in the dipole approximation, as the mean of three polarisations. The cell is made self-consistent, without spin, with a whole 1s electron or half of one taken from that O and from the cell, in the meta-GGA r²SCAN or LAK. With that density held, the empty levels are found at four special k-points. A line's energy is its level, plus the cost in total energy of the whole hole in the same functional, plus one constant for each method, which puts crystalline ZnO's highest peak at 537.6 eV, the median of seven published spectra, which span 1.1 eV. Lines are Gaussians, 1 eV wide at half height, and there are no vibrations or excitations of a second electron. Everything is for 528 to 548 eV. The edge is where the cross-section first reaches 0.25 Mb, the mean energy is weighted by it, and a peak is a maximum that stands out by 3% of the highest. An initial-state shift is the depth of r²SCAN's 1s level with no hole, less the mean in the perfect cell. For that, the levels of the half of the atoms that lie furthest from the defect are aligned with the perfect cell's. The O is the hydroxyl's, or at a vacancy the one within 4 Å whose level the vacancy changes most, up or down. It's compared with the O at the same site of the perfect film. A film's spectrum would be the mean over all its O. In, Ga and Zn count as bonded to O within 2.65, 2.35 and 2.5 Å, and to H within 2.45, 2.2 and 2.25, and H to O within 1.3.", "film's_making": "The film is modelled by 7 cubic, periodic and stoichiometric cells of 162 atoms, with no surface and no hydrogen of their own. A learned potential cooled each from a melt, at 10 K/ps from 1,900 to 700 K, at no pressure. 1 more of this film's cells was dropped for beginning to crystallise. r²SCAN relaxed the cells to zero pressure, though a cube keeps a shear stress of about 1 GPa, and aged them: it put a vacancy (neutral, and +2) or a proton at each O, or a hydride beside each metal atom, relaxed, undid that and relaxed again, and kept any form that was over 0.04 eV lower with no O–O or metal–metal bond. A wider search can still find lower ones. A sputtered or ALD film isn't made so, and its structure may differ.", "known_errors": "At three sites in r²SCAN with a whole hole, a 3×3×3 mesh in place of the four k-points changed the cross-section by 1% on average, and moved the edge and peaks by at most 0.1 eV, though a faint peak can come or go. No larger cell was tried, and no second code has repeated a spectrum.", "lab_check": "Six measured peaks of crystalline β-Ga₂O₃, In₂O₃ and Mg(OH)₂ were compared with our nearest ones. On the scale that we had fixed beforehand, from the highest peaks of ZnO and MgO, r²SCAN's with a whole hole were 1.0 eV off on average, or 30% of the peaks' spacing, which misses our bar of 15%. That matched different peaks of MgO, so after seeing the spectra we set the scale here on ZnO alone. On it the miss is 0.5 eV (15%) with a whole hole in either functional, which is no fresh test. Half a hole does as well on the oxides, but gives no separate first peak in the hydroxide. The heights weren't checked, and we found no measured spectrum of a film like these or of a defect.", "series": "O K edges: oxygen vacancies in amorphous In–Ga–Zn oxide (In:Ga:Zn = 5:1:6)", "cell": {"name": "cell 3, site 97", "atoms_with_no_defect": "In30 Ga6 Zn36 O90", "side_Å": 12.78, "film's_density_g/cm³": 6.14}, "charge": "0", "metals_about_the_vacant_site_in_the_perfect_film": "In4", "atoms_within_4_Å_of_the_defect_or_described_below,_by_their_numbers_in_this_cell,_xyz_in_Å": "the vacant site: 0.00 0.00 0.00; In 15: 1.29 0.21 0.72; In 11: -0.31 -1.98 -0.72; In 17: -0.63 1.02 -1.83; O 123: -2.14 -0.35 -0.85; In 25: -2.26 -0.21 1.26; O 107: -1.13 -1.96 1.31; O 97: 0.21 -0.86 -2.63; O 80: 0.28 2.64 -1.00; O 152: -1.83 1.78 1.73; O 151: 2.84 1.35 -0.21; O 88: 2.18 -1.10 2.19; O 91: 1.78 1.61 2.32; O 103: -0.06 0.01 3.54; O 142: 3.28 -1.37 -0.50; Zn 70: -0.27 1.98 3.07; In 1: 0.58 -2.06 3.15; O 111: 1.26 -3.57 -0.61; Zn 49: -1.96 3.28 0.53; Zn 55: 2.15 3.13 -0.83", "about_this_form": ["In r²SCAN this form's highest filled level lies 0.3 to 0.7 eV under the conduction edge. "], "O": "atom 123", "is": "the most changed O within 4 Å", "neighbours_(and_how_many_O_each_metal_has)": "In at 2.12 Å (4 O), In at 2.19 Å (5 O), In at 2.26 Å (4 O), In at 2.46 Å (5 O)", "from_the_defect_Å": 2.33, "in_the_perfect_film": "In at 2.09 Å (5 O), In at 2.19 Å (6 O), In at 2.37 Å (6 O), In at 2.45 Å (6 O)", "moved_from_there_Å": 0.21, "initial-state_shift_in_r²SCAN_eV": 0.73, "of_which_the_change_from_the_perfect_film_eV": 0.7, "absorption_in_the_perfect_film": {"cross-section_in_Mb_at_every_0.5_eV_from_528_eV": {"r²SCAN, whole hole": "0.00 0.00 0.00 0.00 0.01 0.06 0.20 0.52 0.90 1.04 0.92 0.73 0.61 0.56 0.55 0.60 0.63 0.61 0.64 0.77 0.83 0.73 0.62 0.61 0.56 0.42 0.32 0.26 0.24 0.23 0.23 0.23 0.24 0.26 0.27 0.28 0.32 0.38 0.42 0.42 0.41", "r²SCAN, half a hole": "0.00 0.00 0.00 0.01 0.04 0.13 0.30 0.61 0.95 1.10 0.97 0.83 0.73 0.67 0.69 0.73 0.70 0.71 0.84 0.97 0.96 0.84 0.82 0.86 0.74 0.54 0.40 0.33 0.30 0.28 0.27 0.28 0.29 0.29 0.29 0.31 0.36 0.41 0.43 0.43 0.42", "LAK, whole hole": "0.00 0.00 0.00 0.00 0.02 0.08 0.23 0.56 0.90 0.99 0.88 0.72 0.60 0.56 0.55 0.57 0.60 0.58 0.61 0.74 0.81 0.71 0.59 0.57 0.54 0.42 0.32 0.26 0.24 0.23 0.22 0.22 0.24 0.26 0.27 0.28 0.32 0.37 0.41 0.41 0.40"}, "peaks_in_eV_(and_Mb)": {"r²SCAN, whole hole": "532.5 (1.04), 537.9 (0.84)", "r²SCAN, half a hole": "532.4 (1.10), 535.5 (0.73), 537.7 (0.99), 539.4 (0.86)", "LAK, whole hole": "532.4 (0.99), 537.9 (0.81)"}, "edge_eV": {"r²SCAN, whole hole": 531.11, "r²SCAN, half a hole": 530.89, "LAK, whole hole": 531.04}, "mean_energy_eV": {"r²SCAN, whole hole": 537.9, "r²SCAN, half a hole": 537.86, "LAK, whole hole": 537.87}}, "absorption_with_the_defect": {"cross-section_in_Mb_at_every_0.5_eV_from_528_eV": {"r²SCAN, whole hole": "0.00 0.00 0.00 0.00 0.01 0.10 0.32 0.56 0.85 1.06 0.93 0.64 0.48 0.50 0.63 0.69 0.69 0.66 0.62 0.73 0.87 0.82 0.67 0.56 0.51 0.40 0.31 0.26 0.24 0.23 0.21 0.21 0.23 0.25 0.28 0.32 0.36 0.40 0.41 0.40 0.43", "r²SCAN, half a hole": "0.00 0.00 0.00 0.00 0.05 0.19 0.44 0.71 1.00 1.13 0.96 0.70 0.59 0.66 0.76 0.81 0.80 0.70 0.75 0.99 1.07 0.96 0.83 0.78 0.65 0.50 0.40 0.33 0.30 0.27 0.25 0.26 0.27 0.30 0.33 0.37 0.40 0.41 0.41 0.45 0.48", "LAK, whole hole": "0.00 0.00 0.00 0.00 0.03 0.16 0.36 0.55 0.82 1.01 0.88 0.61 0.47 0.51 0.65 0.69 0.65 0.62 0.58 0.70 0.84 0.79 0.65 0.53 0.47 0.38 0.29 0.26 0.24 0.23 0.21 0.21 0.23 0.25 0.28 0.32 0.36 0.40 0.41 0.41 0.44"}, "peaks_in_eV_(and_Mb)": {"r²SCAN, whole hole": "532.6 (1.06), 535.6 (0.69), 538.1 (0.87)", "r²SCAN, half a hole": "532.4 (1.13), 535.7 (0.82), 537.9 (1.08)", "LAK, whole hole": "532.5 (1.01), 535.4 (0.69), 538.1 (0.84)"}, "edge_eV": {"r²SCAN, whole hole": 530.87, "r²SCAN, half a hole": 530.63, "LAK, whole hole": 530.72}, "mean_energy_eV": {"r²SCAN, whole hole": 537.87, "r²SCAN, half a hole": 537.8, "LAK, whole hole": 537.86}}, "change_from_the_perfect_film_eV": {"edge": {"r²SCAN, whole hole": -0.25, "r²SCAN, half a hole": -0.26, "LAK, whole hole": -0.32}, "mean energy": {"r²SCAN, whole hole": -0.03, "r²SCAN, half a hole": -0.06, "LAK, whole hole": -0.01}}, "run_times": ["r²SCAN ground state, with core levels and field gradients, in VASP, 2 runs (161 to 162 atoms): 572 to 588 s each on 16 vCPUs (AMD EPYC, Intel Xeon).", "r²SCAN single point with a core hole, and its absorption at that density, in VASP, 2 runs (161 to 162 atoms): 1,681 to 1,962 s each on 16 vCPUs (AMD EPYC, Intel Xeon).", "r²SCAN single point with half a core hole, and its absorption at that density, in VASP, 2 runs (161 to 162 atoms): 2,063 to 2,357 s each on 16 vCPUs (AMD EPYC).", "LAK single point with a core hole, and its absorption at that density, in VASP, 2 runs (161 to 162 atoms): 2,268 to 2,348 s each on 16 vCPUs (AMD EPYC).", "LAK ground state, with core levels and field gradients, in VASP, 2 runs (161 to 162 atoms): 673 to 703 s each on 16 vCPUs (AMD EPYC)."]}